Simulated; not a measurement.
{"defect": "a vacancy of O", "place": "7.5 Å from the electrode's outer plane at interface 2, in the amorphous Al₂O₃", "stack": "amorphous Al₂O₃ between Ru(0001) electrodes", "series": ["A vacancy of O, in a stack of amorphous Al₂O₃ between Ru(0001) electrodes, by its depth"], "model": "The clean cell has 215 atoms and an area of 95 Å², with sides of 9.8 and 9.8 Å. It repeats the electrode and the oxide with no vacuum, so it's a shorted capacitor with two interfaces, whose outer planes of metal are 18.9 Å apart. The electrode is 5 atomic planes of hcp Ru(0001). It has r²SCAN's lattice. The oxide has its exact formula, with no further oxygen for the electrode. So thin a glass lies partly in layers along the electrodes. The learned potential PET-MAD melted the oxide and cooled it over 19 ps to its bulk's density, with springs that kept the electrode whole and the layers from mixing. r²SCAN took the lowest of 3 such stacks, tried 14 local disturbances on it (none of the last round lowered it by over 0.06 eV), and relaxed its atoms and period. It is one model, and a real interface has many structures. A barrier comes from a straight line through the oxide's inner potentials, extended towards the metal, though in a glass they can bend. ", "method": "Plane-wave PAW DFT, with waves that fade out about a cutoff of 510 eV and end at 561, a shifted 2×2×1 k-mesh and 0.2 eV of Gaussian smearing, extrapolated to none. The meta-GGA r²SCAN and the screened hybrid HSE06 each relaxed all the atoms, and the meta-GGA LAK is a single point on r²SCAN's structures. Each functional's last run had a search for lower electronic states, and a free spin unless a note says otherwise. A hybrid gives the oxide the widest gap of these, and is the least suited to the metal. The learned potential PET-MAD relaxed 17 starts at this site. r²SCAN relaxed 4 of the resulting forms and the unrelaxed site, and then the lowest with its ions moved as for a higher and a lower charge. HSE06 began from r²SCAN's lowest, from any near rival of another charge, from the unrelaxed site, and with those moves if a level lay near the Fermi level. Before r²SCAN's lowest form was chosen, another learned potential relaxed 64 distortions of the best so far, and r²SCAN relaxed 1 of the new forms that it gave. The lattice is the clean stack's. Every formation energy includes r²SCAN's step to a 4×4×1 mesh, which is +0.00 eV. The oxide's band edges are its bulk's in the same functional, lined up by the potential at its inner atoms. A glass's lie in the tails of its bands. The cell is neutral, so any charge on the defect comes from the electrodes, whose Fermi level sets it. Every value is for this cell's 10.5 × 10¹³ defects per cm², with no correction to a lone defect. Inside the oxide that density favours smaller charges, lowers a positive defect's levels and raises a negative one's. No value has vibrations or temperature.", "known_errors": "Against 10 measured barriers for electrons, in stacks with stoichiometric interfaces, HSE06 was 1.34 eV off on average (42% of their size), mostly too low. That failed our check, as it did no better between like cases than predicting no change. Against 8 measured barriers for electrons, in stacks with oxidised interfaces, HSE06 was 0.80 eV off on average (25% of their size), mostly too low. That failed our check, as it did no better between like cases than predicting no change. A defect's shift of the barrier had the measured sign in 9 of 9 cases in HSE06, as a median over sites, though 7 of those medians were under 0.1 eV. No formation energy or size of a shift was checked. Where this model's barriers differ from a real gate's, a defect inside the oxide can take another charge there, and its energy differs by about its charge times that. In r²SCAN, doubling the cell's area (at one k-point) lowered the formation energies of charged defects inside the oxide by 0.07 to 0.21 eV in HfO₂ (four cases, averaging 3.5% of their mean size) and by 0.4 to 0.5 eV in SiO₂ (three, 23%). It moved two in amorphous Al₂O₃ by −0.1 and +0.7 eV, the second of which had rebuilt the small cell's glass, and two at an interface by up to 0.06 eV. A harder search, from other random starts, agreed within 0.02 eV in 22 of 23 sampled cases, and lowered one O vacancy in a glass by 1.4 eV (23%). Both used only PET-MAD. Further starts from another learned potential lowered 5 of 50 cases by over 0.1 eV, by a median of 0.4 eV (19%) and up to 4.8, and the method says whether this case had those. No search annealed, so a lower form can still be missed, above all in a glass.", "notes": ["In HSE06 and r²SCAN the bonding also changed over 5 Å from the defect (11 bonds), which is particular to this model, and the bands' shifts include that dipole. Atoms there moved by up to 1.7 Å, so in another cell the energy could differ by half an eV or more.", "With a free spin HSE06 makes a false magnet of this electrode (0.30 μB on its average atom), so its values here have no spin.", "In LAK the spins of far atoms differ from the clean stack's, which adds noise to that energy."], "conventions": "A formation energy exchanges atoms with O₂ molecules. Edges and peaks count from the Fermi level, and the near atoms' places from the defect, with z rising through the oxide from interface 1 to 2. The barrier runs from the Fermi level to the oxide's conduction edge, and HSE06's is for its own relaxed stack. The bands' shift fades towards a far electrode because the two are shorted. A peak is one in the density of Kohn–Sham states on the oxide's atoms near the defect, between −5 and +2.8 eV, and isn't a charge transition level. An orbital of both spins that lay wholly on those atoms would count as two states. The defect's charge state counts from the clean site, and is inferred from the count of electrons, the spin and the electrode's gain of Bader electrons, where those agree. Other charge states are given if they were found within 0.7 eV in r²SCAN, or 0.35 in HSE06. The electrode's gain is a tenth to four fifths of the charge, since the oxide's polarisation offsets part of it, and its outer layer can take part. The energy of moving this site's O atom elsewhere is the vacancy's formation energy plus that of the O in its new place, in a separate cell with r²SCAN's structure, so the two don't interact. A negative scavenging energy means that the electrode's interior would take it. An O that is added at the interface often takes another's site and pushes that one along it or into the oxide, so its energy depends on this model's structure.", "the_site_in_the_clean_stack_in_r²SCAN": [{"atom": "O127", "bonds_angstrom": ["Al 1.80", "Al 1.82", "Al 1.95"], "bader_charge": -1.71}], "formation_energy_eV": {"HSE06": 3.74, "LAK": 4.67, "r²SCAN": 4.4}, "scavenging_energies_eV": {"between the electrode's inner atoms": {"HSE06": 4.84, "LAK": 5.69, "r²SCAN": 5.34}}, "moving_its_O_to_the_nearer_interface_eV": {"HSE06": 0.75, "LAK": 1.54, "r²SCAN": 1.25}, "agreement_of_the_functionals": {"formation_energy": "the same sign in all, with a spread of 0.93 eV, or 22% of its mean size"}, "relaxed_structure": {"HSE06": {"bonds_angstrom": {"Al131": {"O157": 1.73, "O108": 1.76, "O96": 1.88}, "Al154": {"O84": 1.77, "O210": 1.78, "O190": 1.8, "O105": 1.83}, "Al194": {"O146": 1.78, "O214": 1.82, "O110": 1.86, "O80": 1.88, "O190": 2.11}}, "distances_across_the_vacancy_angstrom": {"Al154–Al194": {"now": 3.5, "clean": 3.02}, "Al131–Al154": {"now": 3.68, "clean": 3.09}, "Al131–Al194": {"now": 3.94, "clean": 3.31}}, "new_bonds_between_host_atoms_angstrom": {"Ru1–Al134": 2.96, "Ru2–Al183": 2.5, "Ru5–Al177": 2.88, "Ru12–Al134": 2.57, "Ru13–O193": 2.2, "Ru63–O201": 2.31, "Ru64–O201": 2.53, "Al87–O129": 1.93, "Al112–O210": 2.11, "O125–Al155": 1.95, "O130–Al158": 2.08, "Al140–O178": 2.1, "Al156–O157": 2.18, "Al177–O215": 1.84, "O190–Al194": 2.11}, "broken_bonds_angstrom": {"Ru13–Al177": 3.5, "O84–Al134": 3.19, "O129–Al183": 3.23, "Al134–O210": 3.58, "Al177–O193": 3.02, "O190–Al203": 3.11}, "largest_move_of_a_host_atom_angstrom": {"within 5 Å": 1.14, "beyond": 1.74}, "near_atoms_angstrom": {"O190": [0.26, 1.52, 0.14], "Al131": [-0.48, -1.91, 0.56], "O107": [-1.97, -0.93, 0.52], "Al194": [-0.75, 1.31, -1.7], "Al154": [-0.48, 1.57, 1.78], "O146": [0.97, 1.2, -2.14], "O96": [1.22, -1.97, 1.36], "Al186": [1.89, -0.71], "O105": [-1.09, 0.06, 2.63], "O80": [-0.22, -2.35], "O214": [-2.16, 1.89, -0.71], "O108": [-0.49, -2.74, -1.0], "O206": [3.03, 0.52, -0.2], "O84": [0.94, 1.91, 2.78], "Al174": [-1.03, -2.05], "Al141": [-3.15, -1.52, -0.7], "Al158": [-2.76, -0.54, 2.25], "O210": [-1.94, 2.55, 1.98], "O157": [-0.98, -3.41, 1.27], "O110": [-1.33, 2.12, -3.27]}}, "r²SCAN": {"bonds_angstrom": {"Al131": {"O157": 1.72, "O108": 1.77, "O107": 1.8, "O96": 1.88}, "Al154": {"O84": 1.77, "O210": 1.77, "O190": 1.8, "O105": 1.83}, "Al194": {"O214": 1.83, "O110": 1.87, "O80": 1.88}}, "distances_across_the_vacancy_angstrom": {"Al154–Al194": {"now": 3.46, "clean": 3.0}, "Al131–Al154": {"now": 3.66, "clean": 3.07}, "Al131–Al194": {"now": 3.91, "clean": 3.31}}, "new_bonds_between_host_atoms_angstrom": {"Ru1–Al134": 3.0, "Ru5–Al177": 2.91, "Ru12–Al134": 2.58, "Ru13–O193": 2.24, "Al87–O129": 1.93, "Al112–O210": 2.12, "O125–Al155": 1.97, "O130–Al158": 2.1, "Al140–O178": 2.09, "Al177–O215": 1.85}, "broken_bonds_angstrom": {"Ru13–Al177": 3.48, "O84–Al134": 3.17, "O129–Al183": 3.22, "Al134–O210": 3.56, "Al177–O193": 3.02, "O190–Al203": 3.11}, "largest_move_of_a_host_atom_angstrom": {"within 5 Å": 1.15, "beyond": 1.71}}}, "other_minima_without_the_electronic_search": {"HSE06": [{"eV_higher": 2.5}], "r²SCAN": [{"eV_higher": 0.89}, {"eV_higher": 0.94}, {"eV_higher": 2.23}, {"eV_higher": 2.61}]}, "electrons": {"HSE06": {"those_edges_as_the_layer_of_defects_shifts_them_eV": {"valence": -3.48, "conduction": 1.96}, "peaks_that_it_adds_in_that_gap": "none found", "bader_electrons_gained_by_the_electrode": 1.43, "bader_charges": {"Al131": 2.56, "Al154": 2.57, "Al194": 2.58}, "their_changes_from_the_clean_stack": {"Al131": -0.02, "Al154": -0.01, "Al194": 0.0}, "shift_of_the_oxide's_bands_eV_by_distance_from_that_interface": {"4 Å": -0.14, "7 Å": -0.23, "10 Å": 0.0, "13 Å": 0.01, "15 Å": -0.01}}, "LAK": {"those_edges_as_the_layer_of_defects_shifts_them_eV": {"valence": -2.85}, "peaks_that_it_adds_in_that_gap": "none found", "bader_electrons_gained_by_the_electrode": 1.58, "bader_charges": {"Al131": 2.58, "Al194": 2.6}, "their_changes_from_the_clean_stack": {"Al131": -0.02, "Al154": -0.01, "Al194": 0.0}, "spin_on_the_near_atoms_muB": 0.0, "shift_of_the_oxide's_bands_eV_by_distance_from_that_interface": {"4 Å": -0.14, "7 Å": -0.17, "10 Å": -0.02, "13 Å": -0.02, "15 Å": 0.01}}, "r²SCAN": {"those_edges_as_the_layer_of_defects_shifts_them_eV": {"valence": -2.76, "conduction": 1.61}, "peaks_that_it_adds_in_that_gap": "none found", "bader_electrons_gained_by_the_electrode": 1.5, "bader_charges": {"Al131": 2.57, "Al154": 2.58}, "their_changes_from_the_clean_stack": {"Al131": -0.02, "Al154": -0.01, "Al194": 0.0}, "spin_on_the_near_atoms_muB": 0.0, "shift_of_the_oxide's_bands_eV_by_distance_from_that_interface": {"4 Å": -0.16, "7 Å": -0.19, "10 Å": -0.03, "13 Å": -0.03, "15 Å": 0.0}}}, "run_times": ["search of the defect's forms with the learned potential PET-MAD, 3 runs (214 to 216 atoms): 182 to 483 s each on 16 vCPUs (AMD EPYC, Intel Xeon).", "relaxation with r²SCAN, 20 runs (214 to 216 atoms): 51 to 1,851 s each on 16 vCPUs (AMD EPYC, Intel Xeon).", "single point with r²SCAN, 6 runs (215 to 216 atoms): 232 to 1,033 s each on 16 vCPUs (AMD EPYC, Intel Xeon).", "relaxation with r²SCAN, 4 runs (214 to 215 atoms): 18 to 30 s each on one H100.", "relaxations with a learned potential, and not DFT, 3 runs (214 to 216 atoms): 6 to 14 s each on one shared H100.", "single point with r²SCAN, 2 runs (214 atoms): 12 to 30 s each on one H100.", "single point with HSE06, 4 runs (215 to 216 atoms): 44 to 897 s each on one H200.", "single point with HSE06, 2 runs (214 to 215 atoms): 44 to 46 s each on one H100.", "relaxation with HSE06, 4 runs (214 to 215 atoms): 22 to 37 s each on one H100.", "single point with LAK, 3 runs (215 to 216 atoms): 1,353 to 1,825 s each on 16 vCPUs (AMD EPYC).", "single point with LAK (214 atoms): 32 s on one H100.", "survey of an interstitial's places with the learned potential PET-MAD, 2 runs (216 atoms): 105 to 125 s each on 16 vCPUs (AMD EPYC).", "single point with PBEsol, 3 runs (215 to 216 atoms): 260 to 665 s each on 16 vCPUs (AMD EPYC)."]}